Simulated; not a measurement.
{"formula": "BaCeInBr6", "space_group": "P-31c", "property": "Bader charges", "method": {"name": "r²SCAN+U (U = 1 eV on Ce), with Bader's analysis of the density", "program": "our DFT code", "known_error": "In our tests on over 100 crystals, our DFT code's and VASP's mean charges of an element differed by 0.01 e in the median, and by about 0.3 e at most, in perchlorates, where our DFT code's match a calculation with all the electrons."}, "notes": ["A Bader charge is not an oxidation state: in a salt it's usually smaller, and in an alloy it also counts how the atoms share the space.", "Our own script averages the atoms' charges, and gives any maximum of the density on a bond between two like atoms of a non-metal or metalloid to those atoms.", "The remaining notes are on the crystal's structure and ground state.", "In our tests on UO₂, CeO₂ and CeF₃, the gap in r²SCAN+U was about 1 to 3 eV too narrow (against the measured gaps in Chen and Kaltsoyannis, J. Phys. Chem. C 126, 11426, 2022; Lukens et al., Chemical Science, 2023; and Itoh et al., Journal of Luminescence, 2009).", "r²SCAN+U can choose the wrong magnetic order, or give one to a crystal that really has none."], "caution": "The crystal's structure or ground state is in some doubt; see the notes after the results.", "values": {"mean_charges_e": {"Ba": 1.58, "Ce": 1.99, "In": 0.79, "Br": -0.73}, "mean_basin_volumes_Å3": {"Ba": 29.2, "Ce": 21.1, "In": 34.0, "Br": 45.3}}, "structure": {"cell": {"a": 8.066, "c": 13.267}, "sites": [["Ba", "2c", "1/3", "2/3", 0.25], ["Ce", "2d", "2/3", "1/3", 0.25], ["In", "2b", 0, 0, 0], ["Br", "12i", 0.0285, 0.3704, 0.6263]], "relaxed_in": "r²SCAN+U (U = 1 eV on Ce)", "starting_structure": "a calculated one from the Alexandria database"}, "ground_state": {"method": "r²SCAN+U", "program": "our DFT code", "energy_above_hull_meV_per_atom": 63, "magnetic_order": "ferromagnetic", "kind_of_order_is_decided_in_this_method": false}, "notes_on_the_results": {"notes": ["The basins leave out 5% of the cell, where the density is under 0.001 electrons per bohr³.", "The remaining notes are on the crystal's structure and ground state.", "The magnetic order is undecided, since the lowest states are too close to rank with confidence. The spins lie 8.1 Å or more apart and hardly couple, so they would be paramagnetic at all but the lowest temperatures."]}, "run_times": {"this_property": ["Our DFT code, r²SCAN+U single point with Bader charges (18 atoms, 75 k-points, spin-polarised): 61 s on 16 vCPUs (Intel Xeon)."]}}